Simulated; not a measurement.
{"material": "amorphous SiO₂/largely crystalline HfO₂ with an oxide layer of 75% Lu and 25% La", "family": "dipole layers between amorphous silica and largely crystalline hafnia", "design": {"dopant": "La", "codopant": "Lu", "share": 75}, "added_cations_1e14_per_cm2": {"La": 1.81, "Lu": 5.44}, "method": "Learned potentials made this structure. NEP89 quenched the two films, and PET-MAD relaxed them, and then, with every mass set to 25 u, melted the middle of the stack at 5000 K, held it at 3200 K for 4.5 ps, cooled it to 1400 K in 9 ps and then to 100 K, and relaxed it. r²SCAN at 500 eV (PAW, Γ point, dipole correction) then relaxed it for up to 12 steps, towards 0.12 eV/Å. Atoms tagged 0 stayed where the potentials put them, and those tagged 2 moved as one body. The undoped stacks' and crystalline oxides' values were calculated beforehand in the DFT code, with the same PAW files. A threshold shift is the vacuum step of a blank, which is the same stack with a layer of HfO₂, less this stack's.", "check_against_measurements": "This method missed its check: for six elements, differences between mean shifts were 0.32 V off, where 0.25 was allowed and predicting no change gives 0.44. That supports a large change's direction, and not its size. The other quantities are unchecked. No measured shift was compared for Lu.", "limits": "There is no silicon channel, gate metal or fixed charge, and the layer was put at the interface by hand. The potentials have no explicit long-range electrostatics. PET-MAD's energies favour large dipoles more than r²SCAN's do, so it probably exaggerates differences between layers. The slab's free faces can set its gap. The melt's height is fixed by an assumed volume for each oxide, which the added thickness mostly repeats.", "note": "This is one small glass. Its step scatters from glass to glass by 0.6 to 1.2 V, depending on the layer, so only the mean of many is a prediction. A state's shares are as the DFT code divides it among the atoms, and another division would give other shares.", "zero_of_the_shifts": "The blank only adds HfO₂ to HfO₂, which should shift nothing, yet its vacuum step lies 0.26 ± 0.05 V from that of the stack with no layer, for an unknown cause. So the zero of these shifts is unsure by about that much, and those from the blank were mostly more negative than the measured ones.", "threshold_shift_of_all_cells_V": {"mean": -0.294, "standard_error": 0.073, "cells": 128, "mean_from_the_stack_with_no_layer": -0.029}, "r2SCAN": {"vacuum_step_hafnia_less_silica_eV": -1.548, "slab_gap_eV": 4.2, "highest_filled_state_shares": {"O": 0.86, "Si": 0.02, "Hf": 0.01, "Lu": 0.1, "La": 0.01}, "lowest_empty_state_shares": {"O": 0.52, "Si": 0.01, "Hf": 0.41, "Lu": 0.04, "La": 0.02}, "threshold_shift_V": 0.257, "largest_force_left_eV_per_angstrom": 0.193, "dopants": {"La": {"effective_coordination_number": 5.4, "oxygen_bond_angstrom": 2.448, "share_of_its_oxygens_on_Si": 0.45, "share_of_its_oxygens_on_Hf": 0.64}, "Lu": {"effective_coordination_number": 5.21, "oxygen_bond_angstrom": 2.177, "share_of_its_oxygens_on_Si": 0.48, "share_of_its_oxygens_on_Hf": 0.52}}, "Si_O_Si_bridges": 39, "oxygens_on_one_Si": 18, "O_O_bonds": 0}, "structure_from_the_learned_potentials": {"cell_angstrom": [10.5, 10.5, 29.0], "elements": "O Si O Si O O O Si Si Si Si O O O O O O O Si O O O O O O O O Si Si O O O Si Si Si Si O O O O O Si O Si Si O O Si O O O Si Si Si O O Si O O O O O O O O O O Si Si O O Si O O O Hf Hf O O O O Hf Hf O O Hf O O O Hf Hf O Hf O O O O O O Hf Hf Hf O Hf Hf O O O O O O O O O Hf Hf Hf O O O O Hf Hf O O O Hf O O Hf O Hf Hf O Hf O O O O Hf O O O O O O O O Lu Lu O O O O Lu O O Lu O O La Lu La Lu", "tags": "00011100100010000111001100100010110000110000111000011111110011111011111012211122112222122111112111222211121111111112222122222211112121212212222211111111111111111111", "positions_angstrom": [[5.39, 8.342, 5.706], [2.246, 3.444, 5.79], [2.34, 6.485, 7.774], [2.643, 9.173, 11.096], [9.081, 5.333, 10.56], [3.002, 2.806, 19.138], [1.194, 2.421, 5.072], [0.856, 8.887, 6.289], [8.96, 4.13, 9.451], [4.861, 2.137, 6.405], [2.404, 6.354, 6.145], [0.125, 1.775, 7.398], [9.745, 9.806, 10.165], [1.341, 10.381, 5.851], [5.27, 7.155, 8.022], [6.27, 3.005, 6.417], [5.158, 4.375, 8.265], [3.542, 2.927, 10.235], [9.99, 9.282, 11.663], [2.345, 3.221, 14.624], [3.773, 2.955, 5.498], [7.704, 4.504, 8.3], [6.102, 0.66, 20.268], [3.153, 0.184, 10.798], [3.962, 6.274, 5.776], [1.108, 8.76, 7.886], [2.577, 8.191, 9.841], [6.443, 4.4, 7.269], [5.823, 9.786, 6.32], [7.312, 9.922, 5.731], [7.382, 0.389, 10.089], [1.628, 7.661, 5.55], [7.248, 1.85, 10.766], [2.512, 1.727, 10.682], [0.986, 2.712, 8.378], [5.941, 8.342, 8.877], [6.418, 5.698, 6.277], [5.719, 9.681, 7.949], [9.342, 7.792, 11.651], [3.792, 0.841, 14.49], [4.353, 1.982, 7.956], [0.433, 1.247, 5.894], [5.031, 0.62, 5.846], [8.786, 10.09, 6.284], [7.758, 7.991, 18.873], [5.21, 8.145, 10.298], [5.334, 6.67, 12.722], [1.553, 7.498, 8.788], [9.752, 8.802, 6.021], [9.444, 0.815, 5.432], [1.853, 4.984, 5.455], [7.56, 4.319, 15.12], [10.13, 6.483, 11.047], [1.916, 4.634, 15.292], [9.575, 10.237, 12.848], [8.463, 3.118, 14.552], [5.224, 8.052, 11.918], [1.172, 9.084, 11.907], [0.121, 3.906, 9.025], [8.699, 10.322, 7.899], [7.546, 8.398, 9.211], [6.0, 2.586, 10.059], [7.03, 1.57, 12.367], [0.376, 6.838, 9.636], [1.478, 1.654, 9.465], [2.088, 3.343, 7.389], [0.708, 6.266, 12.251], [8.336, 9.828, 9.356], [4.75, 3.019, 9.142], [8.516, 2.797, 10.294], [6.258, 9.149, 12.423], [5.295, 6.881, 6.42], [8.09, 9.601, 18.746], [7.807, 0.636, 23.923], [7.479, 9.386, 22.11], [1.828, 4.292, 18.468], [4.977, 9.555, 19.624], [0.891, 4.369, 20.267], [10.248, 0.641, 23.872], [4.95, 9.392, 21.914], [0.953, 0.327, 20.279], [1.753, 1.145, 18.626], [1.116, 4.136, 22.399], [2.556, 4.134, 23.925], [4.997, 7.64, 23.872], [8.953, 5.886, 23.499], [6.445, 1.065, 15.322], [7.807, 4.136, 23.928], [2.23, 2.386, 22.111], [7.091, 3.87, 18.34], [10.201, 9.411, 19.554], [3.833, 7.905, 19.67], [5.003, 6.018, 19.665], [3.569, 0.428, 19.599], [2.557, 0.635, 23.925], [8.219, 4.43, 16.679], [10.465, 1.231, 15.087], [5.414, 9.857, 17.66], [7.479, 2.387, 22.112], [3.701, 5.885, 23.5], [3.702, 9.384, 23.499], [6.366, 4.137, 22.4], [2.843, 4.572, 16.656], [9.976, 5.794, 19.913], [7.183, 0.374, 17.136], [2.229, 9.386, 22.11], [5.832, 5.436, 17.986], [5.595, 2.398, 18.05], [8.486, 10.11, 15.861], [2.702, 0.639, 16.936], [3.166, 7.917, 16.92], [3.164, 5.643, 19.126], [7.937, 7.266, 17.472], [7.82, 5.869, 14.705], [4.759, 2.17, 19.87], [1.116, 0.636, 22.4], [8.953, 2.386, 23.5], [10.248, 4.141, 23.869], [10.202, 2.393, 21.915], [0.97, 7.698, 20.257], [7.808, 7.636, 23.924], [1.117, 7.636, 22.397], [8.952, 9.386, 23.499], [2.557, 7.634, 23.923], [10.201, 9.395, 21.913], [10.2, 5.895, 21.914], [2.158, 7.408, 18.575], [10.46, 0.331, 17.984], [10.441, 7.676, 14.959], [1.408, 7.514, 13.696], [2.229, 5.884, 22.11], [3.601, 9.579, 15.97], [6.366, 7.636, 22.399], [5.104, 8.921, 14.89], [6.366, 0.635, 22.398], [0.551, 5.925, 18.136], [7.479, 5.885, 22.113], [10.248, 7.641, 23.87], [6.38, 7.719, 19.807], [3.702, 2.385, 23.501], [4.952, 2.392, 21.916], [4.997, 4.14, 23.872], [4.998, 0.637, 23.871], [4.95, 5.894, 21.915], [0.57, 8.511, 17.9], [3.598, 8.53, 12.26], [0.814, 2.748, 17.802], [0.332, 4.658, 15.665], [0.07, 9.709, 16.106], [1.773, 1.261, 13.948], [5.956, 4.124, 15.18], [8.966, 7.613, 19.898], [8.097, 2.072, 17.669], [1.934, 9.381, 14.729], [5.553, 0.19, 13.561], [8.499, 4.635, 19.472], [5.82, 4.077, 20.182], [8.463, 1.026, 14.059], [1.788, 1.978, 12.059], [2.417, 6.012, 14.528], [4.342, 2.614, 15.994], [9.768, 2.75, 16.427], [5.473, 6.626, 14.912], [9.406, 6.318, 16.217]]}, "structure_after_r2SCAN": {"cell_angstrom": [10.5, 10.5, 29.0], "elements": "O Si O Si O O O Si Si Si Si O O O O O O O Si O O O O O O O O Si Si O O O Si Si Si Si O O O O O Si O Si Si O O Si O O O Si Si Si O O Si O O O O O O O O O O Si Si O O Si O O O Hf Hf O O O O Hf Hf O O Hf O O O Hf Hf O Hf O O O O O O Hf Hf Hf O Hf Hf O O O O O O O O O Hf Hf Hf O O O O Hf Hf O O O Hf O O Hf O Hf Hf O Hf O O O O Hf O O O O O O O O Lu Lu O O O O Lu O O Lu O O La Lu La Lu", "tags": "00011100100010000111001100100010110000110000111000011111110011111011111012211122112222122111112111222211121111111112222122222211112121212212222211111111111111111111", "positions_angstrom": [[5.39, 8.342, 5.706], [2.246, 3.444, 5.79], [2.34, 6.485, 7.774], [2.596, 9.26, 11.03], [9.139, 5.339, 10.594], [3.73, 3.248, 18.894], [1.194, 2.421, 5.072], [0.856, 8.887, 6.289], [8.992, 4.179, 9.428], [4.861, 2.137, 6.405], [2.404, 6.354, 6.145], [0.125, 1.775, 7.398], [9.715, 9.829, 10.184], [1.341, 10.381, 5.851], [5.27, 7.155, 8.022], [6.27, 3.005, 6.417], [5.158, 4.375, 8.265], [3.558, 2.975, 10.209], [9.939, 9.313, 11.689], [2.946, 3.556, 14.492], [3.773, 2.955, 5.498], [7.704, 4.504, 8.3], [6.817, 1.135, 20.12], [3.165, 0.238, 10.77], [3.962, 6.274, 5.776], [1.108, 8.76, 7.886], [2.56, 8.246, 9.811], [6.443, 4.4, 7.269], [5.823, 9.786, 6.32], [7.312, 9.922, 5.731], [7.382, 0.455, 10.057], [1.628, 7.661, 5.55], [7.341, 1.925, 10.716], [2.539, 1.779, 10.649], [0.986, 2.712, 8.378], [5.941, 8.342, 8.877], [6.418, 5.698, 6.277], [5.719, 9.681, 7.949], [9.358, 7.797, 11.664], [4.414, 1.142, 14.347], [4.353, 1.982, 7.956], [0.433, 1.247, 5.894], [5.031, 0.62, 5.846], [8.786, 10.09, 6.284], [8.48, 8.47, 18.812], [5.168, 8.042, 10.266], [5.533, 7.002, 12.858], [1.553, 7.498, 8.788], [9.752, 8.802, 6.021], [9.444, 0.815, 5.432], [1.853, 4.984, 5.455], [8.137, 4.735, 14.962], [10.18, 6.51, 11.076], [2.526, 4.98, 15.141], [9.429, 10.236, 12.86], [9.056, 3.552, 14.38], [5.178, 8.204, 11.879], [1.141, 9.21, 11.866], [0.121, 3.906, 9.025], [8.699, 10.322, 7.899], [7.534, 8.426, 9.246], [6.022, 2.626, 10.092], [7.378, 1.792, 12.338], [0.384, 6.841, 9.639], [1.48, 1.663, 9.465], [2.088, 3.343, 7.389], [0.842, 6.402, 12.236], [8.319, 9.86, 9.361], [4.782, 3.021, 9.14], [8.592, 2.811, 10.187], [5.945, 9.569, 12.077], [5.295, 6.881, 6.42], [8.829, 10.07, 18.673], [8.543, 1.104, 23.769], [8.215, 9.854, 21.956], [2.529, 4.736, 18.285], [5.656, 10.014, 19.538], [1.619, 4.824, 20.096], [10.984, 1.109, 23.718], [5.686, 9.86, 21.759], [1.666, 0.813, 20.134], [2.454, 1.578, 18.454], [1.852, 4.604, 22.244], [3.292, 4.603, 23.771], [5.733, 8.109, 23.718], [9.689, 6.354, 23.344], [7.044, 1.541, 15.32], [8.543, 4.604, 23.773], [2.966, 2.854, 21.957], [7.801, 4.306, 18.232], [10.931, 9.883, 19.432], [4.547, 8.341, 19.477], [5.716, 6.476, 19.505], [4.264, 0.898, 19.497], [3.293, 1.103, 23.77], [8.831, 4.799, 16.518], [11.014, 1.571, 14.928], [6.152, 10.253, 17.633], [8.215, 2.856, 21.957], [4.437, 6.354, 23.346], [4.438, 9.853, 23.344], [7.102, 4.606, 22.246], [3.549, 5.014, 16.438], [10.716, 6.277, 19.758], [7.796, 0.882, 17.143], [2.965, 9.854, 21.956], [6.525, 5.896, 17.823], [6.321, 2.785, 17.914], [9.037, 10.589, 15.829], [3.447, 0.983, 16.827], [3.873, 8.159, 16.692], [3.893, 6.056, 18.95], [8.69, 7.729, 17.423], [8.364, 6.294, 14.611], [5.448, 2.621, 19.725], [1.852, 1.104, 22.245], [9.689, 2.855, 23.346], [10.984, 4.61, 23.715], [10.938, 2.861, 21.76], [1.697, 8.14, 20.113], [8.544, 8.104, 23.77], [1.853, 8.104, 22.242], [9.688, 9.854, 23.345], [3.293, 8.103, 23.769], [10.937, 9.863, 21.759], [10.936, 6.363, 21.759], [2.875, 7.837, 18.418], [11.143, 0.803, 17.831], [10.942, 8.074, 14.87], [1.762, 7.701, 13.476], [2.965, 6.353, 21.956], [4.084, 9.893, 15.765], [7.102, 8.104, 22.245], [5.703, 9.223, 14.876], [7.102, 1.104, 22.244], [1.267, 6.396, 17.978], [8.215, 6.353, 21.958], [10.984, 8.109, 23.715], [7.105, 8.175, 19.731], [4.438, 2.853, 23.346], [5.688, 2.86, 21.762], [5.733, 4.608, 23.717], [5.734, 1.106, 23.717], [5.686, 6.363, 21.761], [1.394, 9.047, 17.779], [3.478, 8.488, 12.2], [1.563, 3.177, 17.569], [0.956, 5.028, 15.571], [0.585, 10.077, 15.984], [2.358, 1.597, 13.9], [6.541, 4.499, 15.07], [9.697, 8.089, 19.822], [8.831, 2.537, 17.673], [2.42, 9.77, 14.612], [6.169, 0.39, 13.569], [9.223, 5.143, 19.294], [6.543, 4.531, 20.028], [8.974, 1.442, 14.003], [1.845, 2.086, 12.032], [2.922, 6.329, 14.299], [5.003, 2.926, 15.868], [10.412, 3.12, 16.312], [5.796, 6.897, 15.076], [9.965, 6.678, 16.088]]}, "run_times": ["melt and quench of 2 cells with the learned potential PET-MAD, 64 runs (164 atoms): 2,063 to 4,478 s each on 4 vCPUs (AMD EPYC, Intel Xeon).", "r²SCAN relaxation, 128 runs (164 atoms): 134 to 1,118 s each on 16 vCPUs (AMD EPYC, Intel Xeon).", "HSE06 single point, 4 runs (164 atoms): 460 to 933 s each on 16 vCPUs (AMD EPYC, Intel Xeon)."]}